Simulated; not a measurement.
{"formula": "Ba2IrN", "space_group": "P4/mmm", "property": "Mössbauer parameters", "of": {"nucleus": "193Ir"}, "method": {"name": "r²SCAN+rVV10", "program": "dft", "known_error": "These runs use's own PAW data, which differ from the ground state's."}, "notes": ["Spin–orbit coupling is left out, which can move the gradients at and beside Ir. In our tests it moved some heavy elements' by next to nothing, and Bi's in Bi₂Se₃ by over half."], "structure": {"cell": {"a": 5.685, "c": 3.769}, "sites": [["Ba", "2e", 0, 0.5, 0.5], ["Ir", "1a", 0, 0, 0], ["N", "1b", 0, 0, 0.5]], "relaxed_in": "r²SCAN+rVV10", "starting_structure": "a calculated one from the Alexandria database"}, "values": {"sites": {"Ir": {"isomer_shift_mm_per_s": 1.83, "quadrupole_splitting_mm_per_s": -8.78, "Vzz_1e21_V_per_m2": -56.9, "asymmetry": 0, "Vzz_axis": "along c (towards a neighbouring N)"}}}, "ground_state": {"method": "r²SCAN+rVV10", "program": "dft", "energy_above_hull_meV_per_atom": 0, "magnetic_order": "none"}, "notes_on_the_results": {"notes": ["The parameters are for atoms at rest. Velocities are for the γ ray of 73 keV. The splitting has the sign of eQVzz, for the ground level's tabulated quadrupole moment Q of +751 mb (Stone, IAEA, INDC(NDS)-0833, 2021).", "By Löwdin's projections in the DFT code, Ir's d orbitals hold 7.75 electrons, and dxy + dx²−y² − (dxz + dyz)/2 − dz² is +0.84, with z along the axis of Vzz. These counts move charge from anions to cations, so they compare only between sites with like neighbours, and to about 0.03 electron. A positive imbalance makes Vzz more positive, but uneven p orbitals, which aren't counted, often outweigh it.", "The isomer shift is against Ir metal, from the density at the nucleus by a straight line that is fitted to the measured shifts of 7 sites. So few sites make the known error itself unsure, and five of them are complex ions, which we calculated in salts of our own choice."]}, "run_times": {"this_property": ["r²SCAN+rVV10 single point with electric field gradients (4 atoms, 8,000 k-points): 1.8 min on 4 vCPUs (Intel Xeon).", "r²SCAN+rVV10 single point with electric field gradients on a coarser k-mesh as a check (4 atoms, 3,000 k-points): 30 s on 4 vCPUs (Intel Xeon).", "r²SCAN+rVV10 single point (4 atoms, 1,764 k-points): 24 s on 4 vCPUs (AMD EPYC).", "Together these used 11 vCPU-minutes."]}}